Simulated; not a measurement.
{"formula": "CuCdF4", "space_group": "I4/mcm", "property": "band gap and magnetic moments under pressure", "method": {"name": "r²SCAN, from cells of slightly less and more volume with the shape and atoms relaxed, at 0 K", "program": "dft", "known_error": "In our tests of r²SCAN on nine mostly stiff crystals without moments, the gap's dE/d ln V was on average 1.0 eV from the measured one and its dE/dP 7 meV per GPa, though a soft crystal's error per GPa can be many times that, and those tests say nothing of a magnet's slopes."}, "notes": ["The remaining notes are on the crystal's structure and ground state.", "r²SCAN can choose the wrong magnetic order, or give one to a crystal that really has none."], "caution": "Some of these results are doubtful; see the notes after them.", "values": {"gap_slope_with_pressure_meV_per_GPa": 0.8, "gap_slope_with_log_volume_eV": -0.09, "least_direct_gap_slope_with_log_volume_eV": -0.13, "log_moment_slope_with_log_volume": 0.05, "hydrostatic_bulk_modulus_GPa": 103}, "structure": {"cell": {"a": 5.333, "c": 10.272}, "sites": [["Cu", "4d", 0, 0.5, 0], ["Cd", "4a", 0, 0, 0.25], ["F", "16l", 0.1815, 0.6815, 0.1277]], "relaxed_in": "r²SCAN", "starting_structure": "a measured one from the Crystallography Open Database"}, "ground_state": {"method": "r²SCAN", "program": "dft", "energy_above_hull_meV_per_atom": 0, "band_gap_eV": 2.26, "magnetic_order": "antiferromagnetic"}, "notes_on_the_results": {"notes": ["With 2% less and more volume (steps of 0.02 in ln V), and the shape and atoms relaxed, in the same magnetic order, the pressure changes by +2.18 and −1.95 GPa, which is a bulk modulus of 103 GPa. Each 1% of volume changes a by 0.39% and c by 0.21%.", "The r²SCAN gap changes by +4 meV when squeezed and by 0 meV when stretched, so dE/d ln V is −0.09 eV and dE/dP is 0.8 meV per GPa. The two sides differ, so that slope is rough.", "The least direct gap changes by +4 meV when squeezed and by −1 meV when stretched, so its dE/d ln V is −0.13 eV and its dE/dP is 1.2 meV per GPa. The two sides differ, so that slope is rough.", "The integral of the spin density's size, which is 0.18 μB per atom, changes by −0.09% when squeezed and by +0.09% when stretched, so d ln m/d ln V is 0.05.", "A slope of under 1 eV in the volume is within the method's error, so even its sign is unsure.", "The remaining notes are on the crystal's structure and ground state.", "Without a U, the gap in r²SCAN of a compound with moments on an open d shell can be several times too narrow."]}, "run_times": {"this_property": ["r²SCAN relaxation in a fixed cell, 5 runs (24 atoms, 128 k-points, spin-polarised): from 14 s (1 step) to 22 s (4 steps) on 16 vCPUs (AMD EPYC), summing to 87 s.", "r²SCAN single point with band energies, 3 runs (24 atoms, 128 k-points, bands at 17 k-points, spin-polarised): 14 to 16 s each on 16 vCPUs (AMD EPYC), summing to 45 s.", "Together these used 35 vCPU-minutes."]}}